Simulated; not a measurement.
{"series": "Reductive elimination of H–Br from MHBr4, in the gas", "what_changes": "the central atom, M", "about": "These values are gathered from the members' own records, and the series may have further members that aren't given here. A pair of members is compared in the methods that have both. The methods disagree on it if two put it in opposite orders, each by more than any stated margin, and it's otherwise too close to tell if one is within that margin. Signs are counted likewise. A percentage is null where the mean size is within the margin. Agreement between methods doesn't show that they're right.", "quantities": [{"quantity": "the reaction's enthalpy at 298 K, in kJ/mol", "methods_and_checks": ["Single points, in Gaussian bases, on PBE0-D3(BJ) structures, with shared vibrational and spin–orbit terms. CCSD(T) is in a triple-zeta basis, with MP2's correction to quadruple zeta. A member may never have been made. The check that follows covers only the members that are marked as within it. On 16 measured enthalpies of reductive elimination (of H2, CH4, SiH4 or a halogen, mostly from groups 13 and 14), ωB97M-V is off by a mean of 11 kJ/mol (3.7%), and passes the marks that were set beforehand."], "members": [{"member": "TaHBr4", "note": "In ωB97M-V the broken-symmetry singlet (a mixture of spins, with ⟨S²⟩ = 0.60 in ωB97M-V) of TaBr3 is only 1 kJ/mol higher, which is too little to be sure of its spin.", "ωB97M-V": 229.5, "PBE0-D3(BJ)": 245.6, "r²SCAN-D4": 255.8, "ωB97M(2)": 250.4, "CCSD(T)": 245.6}, {"member": "MoHBr4", "note": "ωB97M-V's barrier is 32 kJ/mol below CCSD(T)'s 124 (both electronic), so the main value is unsure. Its own record has more doubts.", "ωB97M-V": 32.5, "PBE0-D3(BJ)": 57.6, "r²SCAN-D4": 84.5, "ωB97M(2)": 64.7, "CCSD(T)": 56.1}, {"member": "WHBr4", "note": "ωB97M-V's barrier is 27 kJ/mol below CCSD(T)'s 205 (both electronic), so the main value is unsure. Its own record has more doubts.", "ωB97M-V": 121.4, "PBE0-D3(BJ)": 142.6, "r²SCAN-D4": 161.8, "ωB97M(2)": 149.0, "CCSD(T)": 136.3}], "agreement": {"margin": 4.0, "all methods": {"on_each_member's_sign": {"agree": 3, "disagree": 0}, "on_each_pair's_order": {"agree": 3, "disagree": 0}}, "PBE0-D3(BJ) against ωB97M-V": {"on_each_member's_sign": {"agree": 3, "disagree": 0}, "on_each_pair's_order": {"agree": 3, "disagree": 0}, "mean_difference": 20.8, "mean_absolute_difference_as_percent_of_the_mean_size": 16.3, "mean_absolute_difference_in_changes_between_members_as_percent_of_their_mean_size": 4.6}, "r²SCAN-D4 against ωB97M-V": {"on_each_member's_sign": {"agree": 3, "disagree": 0}, "on_each_pair's_order": {"agree": 3, "disagree": 0}, "mean_difference": 39.6, "mean_absolute_difference_as_percent_of_the_mean_size": 31.0, "mean_absolute_difference_in_changes_between_members_as_percent_of_their_mean_size": 13.0}, "ωB97M(2) against ωB97M-V": {"on_each_member's_sign": {"agree": 3, "disagree": 0}, "on_each_pair's_order": {"agree": 3, "disagree": 0}, "mean_difference": 26.9, "mean_absolute_difference_as_percent_of_the_mean_size": 21.0, "mean_absolute_difference_in_changes_between_members_as_percent_of_their_mean_size": 5.7}, "CCSD(T) against ωB97M-V": {"on_each_member's_sign": {"agree": 3, "disagree": 0}, "on_each_pair's_order": {"agree": 3, "disagree": 0}, "mean_difference": 18.2, "mean_absolute_difference_as_percent_of_the_mean_size": 14.2, "mean_absolute_difference_in_changes_between_members_as_percent_of_their_mean_size": 4.4}}}, {"quantity": "the saddle point's enthalpy over the separate reactants at 298 K, in kJ/mol", "methods_and_checks": ["Single points, in Gaussian bases, on PBE0-D3(BJ) structures, with shared vibrational and spin–orbit terms. CCSD(T) is in a triple-zeta basis, with MP2's correction to quadruple zeta. A member may never have been made. The check that follows covers only the members that are marked as within it. A check on 9 measured activation energies (of β-hydride elimination from alkyls of B, Al and Ga, and of the decay of SiH4, Si2H6 and GeH4) missed its marks, as only 5 gave a saddle in PBE0. With ωB97M-V added for such saddles, 9 of the same cases give one, and ωB97M-V is off by a mean of 10 kJ/mol (6.3%), and most on Si2H6, whose saddle lies under its products. Its changes between like molecules are 83% off, and too few are clear for a verdict."], "members": [{"member": "MoHBr4", "note": "The saddle is a doublet, and leads to products of that spin or to their complex. Reaching the quartet product needs a change of spin, and a saddle in that spin may lie lower. ωB97M-V's barrier is 32 kJ/mol below CCSD(T)'s 124 (both electronic), so the main value is unsure. In ωB97M-V, the saddle is a mixture of spins (⟨S²⟩ is 0.94, against 0.75 for a pure doublet), and its energy isn't corrected for that. The DFT code warned of the saddle in CCSD(T) (other roots), so that method's value is less sure.", "ωB97M-V": 84.1, "PBE0-D3(BJ)": 106.0, "r²SCAN-D4": 128.9, "ωB97M(2)": 109.4, "CCSD(T)": 115.9}, {"member": "WHBr4", "note": "The saddle is a doublet, and leads to products of that spin or to their complex. Reaching the quartet product needs a change of spin, and a saddle in that spin may lie lower. ωB97M-V's barrier is 27 kJ/mol below CCSD(T)'s 205 (both electronic), so the main value is unsure. In ωB97M-V, the saddle is a mixture of spins (⟨S²⟩ is 1.45, against 0.75 for a pure doublet), and its energy isn't corrected for that. The DFT code warned of the saddle in CCSD(T) (excited root, other roots), so that method's value is less sure.", "ωB97M-V": 167.3, "PBE0-D3(BJ)": 190.5, "r²SCAN-D4": 201.1, "ωB97M(2)": 192.6, "CCSD(T)": 194.7}], "agreement": {"margin": 4.0, "all methods": {"on_each_member's_sign": {"agree": 2, "disagree": 0}, "on_each_pair's_order": {"agree": 1, "disagree": 0}}, "PBE0-D3(BJ) against ωB97M-V": {"on_each_member's_sign": {"agree": 2, "disagree": 0}, "on_each_pair's_order": {"agree": 1, "disagree": 0}, "mean_difference": 22.5, "mean_absolute_difference_as_percent_of_the_mean_size": 17.9, "mean_absolute_difference_in_changes_between_members_as_percent_of_their_mean_size": 1.6}, "r²SCAN-D4 against ωB97M-V": {"on_each_member's_sign": {"agree": 2, "disagree": 0}, "on_each_pair's_order": {"agree": 1, "disagree": 0}, "mean_difference": 39.3, "mean_absolute_difference_as_percent_of_the_mean_size": 31.3, "mean_absolute_difference_in_changes_between_members_as_percent_of_their_mean_size": 13.2}, "ωB97M(2) against ωB97M-V": {"on_each_member's_sign": {"agree": 2, "disagree": 0}, "on_each_pair's_order": {"agree": 1, "disagree": 0}, "mean_difference": 25.3, "mean_absolute_difference_as_percent_of_the_mean_size": 20.1, "mean_absolute_difference_in_changes_between_members_as_percent_of_their_mean_size": 0.0}, "CCSD(T) against ωB97M-V": {"on_each_member's_sign": {"agree": 2, "disagree": 0}, "on_each_pair's_order": {"agree": 1, "disagree": 0}, "mean_difference": 29.6, "mean_absolute_difference_as_percent_of_the_mean_size": 23.5, "mean_absolute_difference_in_changes_between_members_as_percent_of_their_mean_size": 5.3}}}]}